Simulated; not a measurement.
{"formula": "Cs2PbZn2Se4", "space_group": "C2/m", "property": "orbital make-up of the electronic states", "method": {"name": "r²SCAN+rVV10, with Löwdin's projections of the states", "program": "our DFT code", "known_error": "In our tests on 61 crystals, our DFT code and VASP agreed within 0.05 eV on a centre and 1 point on a share nine times in ten, but another choice of orbitals often changes a share by 10 to 60% of itself, and typically moves a centre by 0.1 eV, or by 0.3 for an early metal's d and 0.7 for a metal's p."}, "notes": ["Our DFT code projects the states on free atoms' orbitals, made orthogonal by Löwdin's method, and our own script averages over energy, so counts and shares are approximate.", "A shell's centre is the mean energy of the middle 80% of its filled states, over all its element's atoms, and its marks are the means around their 10% and 90% points. Its count includes its share of the bonds, so a formally empty shell has one too.", "In our tests against measurement (in arXiv:1505.05245 and arXiv:2007.11150), r²SCAN put the d states of Zn and Cd 1.6 to 3.2 eV too high.", "Energies are from the valence-band top, and states are counted down to −17 eV. A shell may have gaps between its marks, so its centre is a mean and needn't be a level. Weight in a distant band can pull a mark far out, and the centre too.", "The shares of the highest filled and the lowest empty state are means over any states that are degenerate with them. Those within 0.3 eV can differ, since a flatter band nearby can outweigh that state.", "The empty d shell of Cs isn't projected on, so the other atoms' shares take in part of that weight.", "These states are calculated without spin–orbit coupling, which would split Cs 5p, Pb 6p and Se 4p.", "The remaining notes are on the crystal's structure and ground state.", "Without spin–orbit coupling, the gap in r²SCAN+rVV10 of a compound of Pb, Bi or Po can be far wider than the real one, as it is in PbTe and Bi₂Te₃.", "With spin–orbit coupling a gap in r²SCAN+rVV10 is usually too narrow, so it needn't be nearer the real one than the gap without."], "caution": "Some of these results are doubtful; see the notes after them.", "values": {"filled_shells": {"Cs 5p": {"electrons_per_atom": 6.0, "centre_eV": -8.71, "lower_mark_eV": -9.0, "upper_mark_eV": -8.4}, "Pb 6s": {"electrons_per_atom": 2.0, "centre_eV": -6.98, "lower_mark_eV": -9.2, "upper_mark_eV": -0.9}, "Pb 6p": {"electrons_per_atom": 1.6, "centre_eV": null, "lower_mark_eV": null, "upper_mark_eV": -1.6}, "Zn 3d": {"electrons_per_atom": 10.0, "centre_eV": -6.82, "lower_mark_eV": -7.0, "upper_mark_eV": -6.6}, "Se 4p": {"electrons_per_atom": 5.1, "centre_eV": -2.17, "lower_mark_eV": -5.1, "upper_mark_eV": -0.7}}, "shares_within_0.3_eV_of_the_valence_band_top_percent": {"Se 4p": 80, "Pb 6s": 13, "Zn 3d": 1, "the rest": 6}, "shares_within_0.3_eV_of_the_conduction_band_bottom_percent": {"Pb 6p": 47, "Se 4p": 7, "the rest": 46}, "shares_of_the_highest_filled_state_percent": {"Se 4p": 80, "Pb 6s": 14, "Zn 3d": 1, "the rest": 5}, "shares_of_the_lowest_empty_state_percent": {"Pb 6p": 51, "Se 4p": 4, "the rest": 45}}, "structure": {"cell": {"a": 16.297, "b": 4.223, "c": 8.365, "beta": 109.58}, "sites": [["Cs", "4i", 0.1312, 0, 0.5367], ["Pb", "2a", 0, 0, 0], ["Zn", "4i", 0.3283, 0, 0.0289], ["Se", "4i", 0.2049, 0, 0.1532], ["Se", "4i", 0.4707, 0, 0.2378]], "relaxed_in": "r²SCAN+rVV10", "starting_structure": "a calculated one from the Alexandria database"}, "ground_state": {"method": "r²SCAN+rVV10", "program": "our DFT code", "energy_above_hull_meV_per_atom": 18, "magnetic_order": "none"}, "notes_on_the_results": {"notes": ["Part of Pb 6p lies far down, among the s bands, which pull its lower mark down to −12.3 eV, and can pull its centre too, which comes out at −3.84 eV, so neither is given as a value.", "The highest energy at which Cs 5p holds most of the states is −8.35 eV, and the next band begins 0.35 eV above that.", "The rest of the states lies in shells that aren't named, such as most elements' outer s, or in no orbital, as between the atoms. At the conduction-band bottom it is so large that the named shells are a poor description. Most metals' empty p shells aren't projected on, so their neighbours' counts and shares take in part of that weight."]}, "run_times": {"this_property": ["Our DFT code, r²SCAN+rVV10 single point with density of states (9 atoms, 144 k-points, 1,372-point k-mesh for the density of states): 50 s on 16 vCPUs (Intel Xeon)."]}}